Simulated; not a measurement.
{"formula": "C7H3NF2", "space_group": "P-1", "property": "electric field gradients and quadrupole couplings", "method": {"name": "r²SCAN+rVV10", "program": "dft", "known_error": "In our tests on 74 crystals, 83 quadrupole couplings of various elements lay typically 10% from the measured ones, and within 25% four times in five, though small ones can be far off."}, "notes": ["The gradients are for atoms at rest. Vzz is the tensor's principal value of largest size. A coupling is the size of eQVzz/h, for the isotope's tabulated quadrupole moment Q (Stone, IAEA, INDC(NDS)-0833, 2021). A site's number counts its element's sites in the structure's order.", "Our tests had no ²H, and no ¹⁴N in a molecule. Where water or a CH₃, NH₃ or NH₄ group turns, a measured coupling is an average, and can be far smaller.", "The remaining notes are on the crystal's structure and ground state.", "In a crystal of molecules, the gap in r²SCAN+rVV10 was typically 35 to 45% narrower than by G₀W₀ in our tests."], "values": {"sites": {"C1": {"Vzz_1e21_V_per_m2": 2.16, "asymmetry": 0.36}, "C2": {"Vzz_1e21_V_per_m2": -4.14, "asymmetry": 0.79}, "C3": {"Vzz_1e21_V_per_m2": 3.69, "asymmetry": 0.11}, "C4": {"Vzz_1e21_V_per_m2": 1.22, "asymmetry": 0.68}, "C5": {"Vzz_1e21_V_per_m2": -3.31, "asymmetry": 0.06}, "C6": {"Vzz_1e21_V_per_m2": 2.22, "asymmetry": 0.38}, "C7": {"Vzz_1e21_V_per_m2": -4.11, "asymmetry": 0.76}, "H1": {"Vzz_1e21_V_per_m2": 2.84, "asymmetry": 0.07, "isotope": "2H", "quadrupole_coupling_size_MHz": 0.196, "highest_NQR_line_MHz": 0.151}, "H2": {"Vzz_1e21_V_per_m2": 2.85, "asymmetry": 0.04, "isotope": "2H", "quadrupole_coupling_size_MHz": 0.197, "highest_NQR_line_MHz": 0.149}, "H3": {"Vzz_1e21_V_per_m2": 2.86, "asymmetry": 0.05, "isotope": "2H", "quadrupole_coupling_size_MHz": 0.197, "highest_NQR_line_MHz": 0.15}, "N": {"Vzz_1e21_V_per_m2": -8.17, "asymmetry": 0.21, "Vzz_axis": "towards a neighbouring C", "isotope": "14N", "quadrupole_coupling_size_MHz": 4.04, "highest_NQR_line_MHz": 3.24}, "F1": {"Vzz_1e21_V_per_m2": 27.6, "asymmetry": 0.2}, "F2": {"Vzz_1e21_V_per_m2": 27.8, "asymmetry": 0.19}}}, "structure": {"cell": {"a": 6.468, "b": 7.084, "c": 7.225, "alpha": 111.2, "beta": 105.17, "gamma": 100.83}, "sites": [["C", "2i", 0.2308, 0.2375, 0.2602], ["C", "2i", 0.2319, 0.4365, 0.3886], ["C", "2i", 0.2457, 0.2034, 0.0626], ["C", "2i", 0.248, 0.6039, 0.3283], ["C", "2i", 0.253, 0.807, 0.4664], ["C", "2i", 0.2584, 0.3631, 0.9933], ["C", "2i", 0.2601, 0.5605, 0.127], ["H", "2i", 0.219, 0.1142, 0.3154], ["H", "2i", 0.2467, 0.0489, 0.9587], ["H", "2i", 0.2667, 0.3335, 0.8383], ["N", "2i", 0.2587, 0.9734, 0.5809], ["F", "2i", 0.2206, 0.4769, 0.581], ["F", "2i", 0.2719, 0.7174, 0.0651]], "relaxed_in": "r²SCAN+rVV10", "starting_structure": "a measured one from the Crystallography Open Database"}, "ground_state": {"method": "r²SCAN+rVV10", "program": "dft", "energy_above_hull_meV_per_atom": 376, "magnetic_order": "none"}, "notes_on_the_results": {"notes": ["By Löwdin's projections, N's p orbital along the axis of Vzz holds 1.49 electrons, and the two across it 1.10 each on average. These counts move charge from anions to cations, so they compare only between sites with like neighbours, and to about 0.03 electron. In our tests such counts followed large changes of a gradient, but not always those of about 10%.", "The remaining notes are on the crystal's structure and ground state.", "Its volume ends 8% smaller than in the measured structure from which it began. The calculation leaves out thermal and zero-point expansion."]}, "run_times": {"this_property": ["r²SCAN+rVV10 single point with electric field gradients (26 atoms, 150 k-points): 12 s on 16 vCPUs (AMD EPYC).", "r²SCAN+rVV10 single point (26 atoms, 150 k-points): 17 s on 16 vCPUs (AMD EPYC).", "Together these used 7.7 vCPU-minutes."]}}